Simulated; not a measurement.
{"formula": "Ca2H3B5O11", "space_group": "C2", "property": "band gap", "method": {"name": "HSE06, without phonons or spin–orbit coupling, but for the values that name the coupling", "program": "dft"}, "notes": ["Coordinates of k are in the reciprocal axes of the conventional cell."], "structure": {"cell": {"a": 10.096, "b": 7.736, "c": 6.181, "beta": 126.83}, "sites": [["Ca", "4c", 0.2108, 0, 0.9283], ["H", "2a", 0, 0.7306, 0], ["H", "4c", 0.0027, 0.6964, 0.2802], ["B", "2b", 0, 0.3835, 0.5], ["B", "4c", 0.0708, 0.2081, 0.2514], ["B", "4c", 0.23, 0.4679, 0.4787], ["O", "2a", 0, 0.1169, 0], ["O", "4c", 0.0575, 0.289, 0.7445], ["O", "4c", 0.0782, 0.7278, 0.9075], ["O", "4c", 0.1466, 0.0741, 0.468], ["O", "4c", 0.1436, 0.496, 0.5812], ["O", "4c", 0.1944, 0.3366, 0.3036]], "relaxed_in": "r²SCAN", "starting_structure": "a calculated one from the Open Quantum Materials Database"}, "values": {"band_gap_eV": 7.37, "gap_type": "indirect", "valence_top_at": "zone-boundary point k = (0, 0, 0.5)", "conduction_bottom_at": "Γ", "least_direct_gap_eV": 7.55, "least_direct_gap_at": "Γ", "band_gap_with_spin_orbit_eV": 7.37}, "ground_state": {"method": "r²SCAN", "program": "dft", "energy_above_hull_meV_per_atom": 5, "band_gap_eV": 6.18, "magnetic_order": "none"}, "notes_on_the_results": {"notes": ["Spin–orbit coupling doesn't change the gap in r²SCAN on this structure, and so is taken not to change HSE06's."], "on_the_method": {"known_error": "In our tests on 19 crystals other than halides to which it gave over 6 eV, HSE06 missed the measured gap, mostly an edge of absorption, by 0.65 eV on average, and was usually too narrow."}}, "run_times": {"this_property": ["HSE06 single point with band energies (21 atoms, 3×3×3 k-mesh, bands at 5 k-points): 21 s on 16 vCPUs (Intel Xeon).", "r²SCAN+SOC single point with band energies (21 atoms, 45 k-points, with a search for the band edges over many further k-points): 37 s on 16 vCPUs (AMD EPYC).", "Together these used 15 vCPU-minutes.", "Of these, the runs added for a study of the band edges with spin–orbit coupling (methods run: r²SCAN+SOC) used 9.9 vCPU-minutes.", "A calculation may also rest on runs that weren't added for it."]}}